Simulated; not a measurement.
{"formula": "RbNa7Co2O6", "space_group": "C2/m", "property": "magnetic ground state among collinear orders", "method": {"name": "r²SCAN+U (U = 2.3 eV on Co)", "program": "dft", "known_error": "On oxides and halides with a U in our tests, it told rightly whether a magnet has a net moment or is an antiferromagnet in 158 of 184, missed measured ordered moments by 0.3 μB on average, and gave an order to 10 of 11 that really have none. Its competing phases and elements may have used one too. Put on one zero, their energies agreed within 0.13 meV per atom in nine of ten, but about one magnetic run in fifty ended in another state."}, "notes": ["The moments are spins alone, and a site's is that within a sphere whose radius is about 0.4 of its atom's shortest bond.", "A label such as O1 counts that element's sites, in the structure's order.", "In our tests on oxides, the gap in r²SCAN with a U missed measured ones by 0.5 eV on average, and was about as often too wide as too narrow."], "caution": "Some of these results are doubtful; see the notes after them.", "structure": {"cell": {"a": 10.708, "b": 4.357, "c": 10.724, "beta": 91.92}, "sites": [["Rb", "2a", 0, 0, 0], ["Na", "2d", 0, 0.5, 0.5], ["Na", "4i", 0.1439, 0, 0.7189], ["Na", "4i", 0.2361, 0, 0.4063], ["Na", "4i", 0.2743, 0, 0.1055], ["Co", "4i", 0.4136, 0, 0.7605], ["O", "4i", 0.3156, 0, 0.8968], ["O", "4i", 0.3236, 0, 0.6045], ["O", "4i", 0.4163, 0, 0.2734]], "relaxed_in": "r²SCAN+U (U = 2.3 eV on Co)", "starting_structure": "a measured one from the Crystallography Open Database"}, "values": {"magnetic_order": "antiferromagnetic", "kind_of_order_is_decided_in_this_method": true, "net_moment_μB_per_formula_unit": 0.0, "site_moments_μB": {"Co": [2.37, -2.37], "O1": [0.15, -0.15], "O2": [0.12, -0.12], "O3": [0.11, -0.11]}, "list_of_orders": [{"order": "the ground state's order (spins opposed in all of the Co–Co pairs at 4.36 Å, none at 5.40 Å and all at 5.94 Å)", "energy_meV_per_magnetic_atom": -5.8}, {"order": "spins opposed in all of the Co–Co pairs at 4.36 Å, all at 5.40 Å and all at 5.94 Å", "energy_meV_per_magnetic_atom": -5.6}, {"order": "spins opposed in all of the Co–Co pairs at 4.36 Å, none at 5.40 Å and none at 5.94 Å", "energy_meV_per_magnetic_atom": -5.3}, {"order": "spins opposed in all of the Co–Co pairs at 4.36 Å, all at 5.40 Å and none at 5.94 Å", "energy_meV_per_magnetic_atom": -5.1}, {"order": "parallel spins", "energy_meV_per_magnetic_atom": 0}]}, "ground_state": {"method": "r²SCAN+U", "program": "dft", "energy_above_hull_meV_per_atom": 0}, "notes_on_the_results": {"notes": ["By their coarse meshes of k-points, the list's energies can be several meV off.", "Spins are opposed in all of the Co–Co pairs at 4.36 Å and in none at 5.40 Å. The spins form (111) layers 1.3 to 2.5 Å apart, two up and two down.", "This is the lowest state found from 13 collinear starts. The list's distances and energies, per Co, are from rougher runs with fewer k-points, on the structure relaxed from parallel spins. With the full k-points, and relaxed only where that promised a gain, this state lies 5.8 meV per Co below parallel spins. Relaxing this order promised next to no gain, so its structure is the one to which the parallel start relaxed. The list leaves out further states, from −1.3 up.", "The electrons with a U may settle in several states, and this is the lowest that a search found in this cell."]}}